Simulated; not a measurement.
{"formula": "CoV2O6", "space_group": "P2_1/c", "property": "refractive index and optical absorption", "method": {"name": "r²SCAN+U by independent particles, moved to HSE06's gap, without excitons, local fields, phonons or spin–orbit coupling", "program": "dft", "known_error": "We have no test on magnets, and in our tests on 54 other crystals with direct gaps over 1.2 eV, it missed the refractive index measured below the gap by 3% on average."}, "notes": ["In a magnet one shift for all transitions is crude, and those within an ion's own shell, which colour many such crystals, are missing.", "The onsets share the error of HSE06's gap. In our tests on 44 magnetic insulators of 3d metals, HSE06 missed the measured gap, mostly an edge of absorption, by 0.7 eV on average, and was usually too wide.", "The remaining notes are on the crystal's structure and ground state.", "In our tests on oxides, the gap in r²SCAN with a U missed measured ones by 0.5 eV on average, and was about as often too wide as too narrow.", "r²SCAN+U can choose the wrong magnetic order, or give one to a crystal that really has none."], "caution": "The crystal's structure or ground state is in some doubt; see the notes after the results.", "values": {"refractive_index_at_long_wavelengths": 2.63, "electronic_permittivity": 6.93, "refractive_index_at_589_nm": 2.92, "refractive_index_at_589_nm_by_polarisation": {"along b": 2.61, "at 16° from a": 3.03, "at 44° from c": 3.1}, "birefringence_at_long_wavelengths": 0.405, "birefringence_at_589_nm": 0.494, "abbe_number": null, "onset_of_direct_absorption_at_1_per_μm_eV": 2.63, "onset_above_band_gap_eV": 0.01, "onset_of_direct_absorption_at_10_per_μm_eV": 2.75, "direct_absorption_at_589_nm_per_μm": 0, "efficiency_of_an_ideal_solar_cell_0.5_μm_thick_by_direct_absorption_percent": 10.0}, "structure": {"cell": {"a": 4.639, "b": 4.624, "c": 9.756, "beta": 117.61}, "sites": [["Co", "2a", 0, 0, 0], ["V", "4e", 0.3319, 0.0746, 0.3307], ["O", "4e", 0.0093, 0.7135, 0.3172], ["O", "4e", 0.3203, 0.1959, 0.496], ["O", "4e", 0.3776, 0.7037, 0.6784]], "relaxed_in": "r²SCAN+U (U = 2.3 eV on Co and 1 eV on V)", "starting_structure": "a guess, made by putting other elements into another crystal's structure, and relaxing or resizing it with learned potentials"}, "ground_state": {"method": "r²SCAN+U", "program": "dft", "energy_above_hull_meV_per_atom": 32, "magnetic_order": "antiferromagnetic"}, "notes_on_the_results": {"notes": ["Every transition is moved up by 0.73 eV, which makes the least direct gap 2.62 eV, as in HSE06. That is also its band gap.", "The transition across r²SCAN+U's least direct gap is forbidden or nearly so: its Kane energy 2|p|²/m is under 0.01 eV. The first transition at that point whose mean Kane energy is 1 eV or more lies 1.27 eV higher.", "The polarisations' onsets lie close together: their spread, from where one reaches 1 per μm to where all do, is 0.07 eV.", "Up to 10 eV, the mean ε₂, smoothed by 0.1 eV, has peaks of 8.4 at 4.5 eV and 5.9 at 8.4 eV.", "The mean index rises by 0.4071 from 656 to 486 nm, for an Abbe number of 4.7, which doesn't count, since the crystal absorbs at or near those wavelengths.", "Sunlight (AM1.5G) offers 4.9 mA/cm² above the band gap of 2.62 eV, of which a film 500 nm thick on a mirror, with no reflection at its front, absorbs 4.7. With only the radiative loss of a perfect absorber with that gap, a film's efficiency would be 10.0%.", "The remaining notes are on the crystal's structure and ground state.", "The crystal lies 32 meV per atom above another structure of this formula, one from the Materials Project in space group C2/m.", "Another structure of this formula, a measured one (COD 2002873) in space group P-1, lies 29 meV per atom below the crystal."]}, "run_times": {"this_property": ["HSE06 single point with band energies (36 atoms, 30 k-points, bands at 7 k-points, spin-polarised): 80 s on 32 vCPUs (AMD EPYC).", "r²SCAN+U single point with independent-particle optics (36 atoms, 112 k-points, 56-point k-mesh for the optics, 307 bands, k·p interpolation between the k-points, spin-polarised): 2.0 min on 16 vCPUs (AMD EPYC).", "r²SCAN+U single point with independent-particle optics (36 atoms, 112 k-points, 1 k-point for the optics, 108 empty bands, spin-polarised): 83 s on 16 vCPUs (AMD EPYC).", "Together these used 96 vCPU-minutes."]}}